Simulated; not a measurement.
{"formula": "MgSe2O6F2", "space_group": "P-3", "property": "orbital make-up of the electronic states", "method": {"name": "r²SCAN+rVV10, with Löwdin's projections of the states", "program": "our DFT code", "known_error": "In our tests on 61 crystals, our DFT code and VASP agreed within 0.05 eV on a centre and 1 point on a share nine times in ten, but another choice of orbitals often changes a share by 10 to 60% of itself, and typically moves a centre by 0.1 eV, or by 0.3 for an early metal's d and 0.7 for a metal's p."}, "notes": ["Our DFT code projects the states on free atoms' orbitals, made orthogonal by Löwdin's method, and our own script averages over energy, so counts and shares are approximate.", "A shell's centre is the mean energy of the middle 80% of its filled states, over all its element's atoms, and its marks are the means around their 10% and 90% points. Its count includes its share of the bonds, so a formally empty shell has one too.", "What a shell has below the lowest energy that is counted, as in the 2s bands of N, O and F, is left out, so its count can be short.", "Energies are from the valence-band top, and states are counted down to −12 eV. A shell may have gaps between its marks, so its centre is a mean and needn't be a level. Weight in a distant band can pull a mark far out, and the centre too.", "The shares of the highest filled and the lowest empty state are means over any states that are degenerate with them. Those within 0.3 eV can differ, since a flatter band nearby can outweigh that state.", "These states are calculated without spin–orbit coupling, which would split Se 4p.", "The remaining notes are on the crystal's structure and ground state.", "The gap in r²SCAN+rVV10 is typically 20 to 30% too narrow, by our tests."], "caution": "Some of these results are doubtful; see the notes after them.", "values": {"filled_shells": {"Se 4p": {"electrons_per_atom": 1.4, "centre_eV": -5.1, "lower_mark_eV": -6.0, "upper_mark_eV": -1.9}, "O 2p": {"electrons_per_atom": 4.9, "centre_eV": -1.78, "lower_mark_eV": -5.5, "upper_mark_eV": -0.2}, "F 2p": {"electrons_per_atom": 5.4, "centre_eV": -3.63, "lower_mark_eV": -6.7, "upper_mark_eV": -2.0}}, "shares_within_0.3_eV_of_the_valence_band_top_percent": {"O 2p": 97, "F 2p": 1, "the rest": 1}, "shares_within_0.3_eV_of_the_conduction_band_bottom_percent": {"O 2p": 29, "F 2p": 8, "Se 4p": 1, "the rest": 62}, "shares_of_the_highest_filled_state_percent": {"O 2p": 97, "F 2p": 1, "the rest": 1}, "shares_of_the_lowest_empty_state_percent": {"O 2p": 27, "F 2p": 8, "Se 4p": 1, "the rest": 65}}, "structure": {"cell": {"a": 5.163, "c": 6.785}, "sites": [["Mg", "1a", 0, 0, 0], ["Se", "2d", "1/3", "2/3", 0.2288], ["O", "6g", 0.0487, 0.3448, 0.1774], ["F", "2d", "1/3", "2/3", 0.481]], "relaxed_in": "r²SCAN+rVV10", "starting_structure": "a calculated one from the Alexandria database"}, "ground_state": {"method": "r²SCAN+rVV10", "program": "our DFT code", "energy_above_hull_meV_per_atom": 74, "magnetic_order": "none"}, "notes_on_the_results": {"notes": ["The rest of the states lies in shells that aren't named, such as most elements' outer s, or in no orbital, as between the atoms. At the conduction-band bottom it is so large that the named shells are a poor description. Most metals' empty p shells aren't projected on, so their neighbours' counts and shares take in part of that weight."]}, "run_times": {"this_property": ["Our DFT code, r²SCAN+rVV10 single point with density of states (11 atoms, 144 k-points, 1,352-point k-mesh for the density of states): 14 s on 16 vCPUs (AMD EPYC)."]}}